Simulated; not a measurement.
{"formula": "Rb2PrCl5", "space_group": "Pnma", "property": "band gap", "method": {"name": "HSE06, without phonons or spin–orbit coupling", "program": "our DFT code"}, "notes": ["Real 4f levels can lie within the gap, and absorb light below it.", "Coordinates of k are in the reciprocal axes of the conventional cell.", "The remaining notes are on the crystal's structure and ground state.", "Pr is calculated as trivalent, with its 4f electrons held in the core, so their moment and levels are left out. Its PAW file is pslibrary's, regenerated with an added f projector that was set by agreement with VASP."], "values": {"band_gap_eV": 6.16, "gap_type": "direct", "valence_top_at": "Γ", "conduction_bottom_at": "Γ", "least_direct_gap_eV": 6.16}, "structure": {"cell": {"a": 12.927, "b": 8.947, "c": 8.111}, "sites": [["Rb", "8d", 0.1705, 0.0076, 0.0613], ["Pr", "4c", 0.0065, 0.25, 0.5749], ["Cl", "4c", 0.0081, 0.25, 0.9198], ["Cl", "4c", 0.183, 0.25, 0.3796], ["Cl", "4c", 0.2962, 0.25, 0.8438], ["Cl", "8d", 0.0723, 0.5438, 0.6686]], "relaxed_in": "r²SCAN+rVV10", "starting_structure": "a calculated one from the Materials Project"}, "ground_state": {"method": "r²SCAN+rVV10", "program": "our DFT code", "energy_above_hull_meV_per_atom": 0, "band_gap_eV": 5.26, "magnetic_order_without_4f_moments": "none"}, "notes_on_the_results": {"notes": ["The conduction bands are as low at a point near k = (0, 0, 0.22), to within 0.01 eV."], "on_the_method": {"known_error": "In our tests on 19 halides to which it gave over 6 eV, HSE06 was 2 eV narrower than the measured gap on average."}}, "run_times": {"this_property": ["Our DFT code, HSE06 single point with band energies (32 atoms, 8 k-points, bands at 5 k-points): 3.8 min on 32 vCPUs (AMD EPYC)."]}}